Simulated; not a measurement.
{"what": "The passage of one Li atom through monolayer 1H-WSe₂ with two neighbouring Se vacancies in the upper face.", "series": ["Metals through monolayer 1H-WSe₂ with two neighbouring Se vacancies in the upper face (the metal changes)", "Li through openings in monolayer 1H-WSe₂ (the opening changes)"], "method": "Plane-wave PAW DFT in our DFT code, with a smooth cutoff about 450 eV, Gaussian smearing of 0.01 eV, a dipole correction and a search for lower electronic states at each minimum and top. Structures, and every value that names no other method, are from r²SCAN+rVV10 on Γ alone, at its own lattice constant. The values of HSE06+rVV10, rev-vdW-DF2, RPBE are single points at those structures, and not their own minima or saddles. HSE06's rVV10 has our DFT code's own fitted damping. RPBE has no dispersion. Each value under energies includes the change that r²SCAN+rVV10 gave on a Γ-centred 3×3 k-mesh. The periodic cell is neutral, with one guest, and the sheet free-standing, with no substrate, metal film or field. Energies are static, with no zero-point or thermal terms, and with collinear spin and no spin–orbit coupling.", "search": "The learned potential PET-MAD-S 1.6 proposed the structures: it dropped the atom on up to ten spots of each face (or of one, where they're alike) and put it at 16 random places in the sheet, all within 2.3 Å of the defect's middle, and relaxed 14 ways through, of which 3 had their minima relaxed in DFT. The minima and tops given here were then relaxed in r²SCAN+rVV10, with every atom free and the cell fixed, the tops by a climbing elastic band. The atom was also dropped into the widest channel in r²SCAN+rVV10 itself. The path is the lowest over all those hops, which may be joined through copies by symmetry. Hops that looked far lower than the highest weren't climbed. No path was tried on which the atom stays behind in place of one of the sheet's, so a lower route may exist.", "lab_check": "The barriers are unchecked, as we found no measured one for a metal's passage through a known opening. Against related measurements, mostly on supported sheets or bulk crystals, r²SCAN+rVV10 missed two of our marks. Taking a top under the free atom's energy plus 0.3 eV as passable, it gave 4 of 5 reported outcomes (3 of them inferred with DFT's help), but not the only one that was blocked, Au at bilayer silica. For K on graphene it gave a binding 46% (0.46 eV) stronger, and a height just over 7% lower, than those on graphite, against marks of 25% and 7%. It met our marks on 6 bond lengths in graphene's holes (1.2% off on average; 4 are EXAFS fits of N-doped carbon powders) and on adatoms' sites and magnetism (5 of 6 right, but not Co's site).", "known_errors": "The search can miss a lower path or minimum. A second one, with other random starts and twice the effort, moved 5 of 58 random cases' barriers by over 0.1 eV: one down by 0.4 eV (53%), and four up by 8 to 14%. Another learned potential led DFT to a barrier over 0.1 eV lower in 2 of 27 (by 4 to 5%), and to such a deeper minimum in 1 of 28 (by 7% of its binding). Cells about twice as large moved 10 barriers by 0.05 eV on average (1.5% of their mean, but 45% of the smallest), and their binding energies by up to 7%, though the cases that depend most on the k-mesh weren't among them. In 4 cases VASP, on the same structures, differed by up to 0.02 eV in the barrier (at most 8%) and up to 0.13 eV in the binding energy (29% of that one).", "definitions": "A minimum counts if the guest has pulled none of the sheet's atoms from its place and lies within 3.1 Å of the defect's axis, or else only where no other was found. A landing is the lowest such one that an atom dropped from that side relaxed into, which can lie within the sheet, or at which the proposed paths stopped at over 2.2 Å from the middle on that side, if the way from there has the same top. A barrier is the path's top over that landing, so it leaves out the energy to get away again afterwards. The binding energy is the free atom's and the empty sheet's, less that of the deepest minimum that counts, which needn't lie on the path. A height is over the sheet's middle plane, as that lies about the atom. The solid metal is bcc Li.", "empty_sheet": {"cell": "W27Se52", "unstrained_lattice_constant_A": 3.299, "faces_are_alike": false, "widest_straight_channel_radius_to_the_nuclei_A": 1.67, "cell_moment_muB": {"r²SCAN+rVV10": 0.0, "HSE06+rVV10": 0.0, "rev-vdW-DF2": 0.0, "RPBE": 0.0}, "highest_filled_and_lowest_empty_level_from_the_upper_vacuum_eV": {"r²SCAN+rVV10": [-5.39, -4.25], "HSE06+rVV10": [-5.62, -4.1]}, "about": "This is the lowest form that was found from starts near the plain cut. One whose atoms have hopped to other sites could be lower.", "largest_move_as_the_opening_relaxed_A": 0.35}, "free_atom_moment_muB": {"r²SCAN+rVV10": 1.0, "HSE06+rVV10": 1.0, "rev-vdW-DF2": 1.0, "RPBE": 1.0}, "energies": {"barrier_from_above_eV": {"r²SCAN+rVV10": 3.95, "HSE06+rVV10": 4.04, "rev-vdW-DF2": 3.8, "RPBE": 3.86}, "barrier_from_below_eV": {"r²SCAN+rVV10": 3.58, "HSE06+rVV10": 3.61, "rev-vdW-DF2": 3.4, "RPBE": 3.41}, "binding_energy_eV": {"r²SCAN+rVV10": 2.42, "HSE06+rVV10": 2.49, "rev-vdW-DF2": 2.24, "RPBE": 2.01}, "top_over_the_free_atom_eV": {"r²SCAN+rVV10": 1.53, "HSE06+rVV10": 1.55, "rev-vdW-DF2": 1.55, "RPBE": 1.85}, "deepest_minimum_over_the_solid_metal_eV": {"r²SCAN+rVV10": -0.8}, "top_over_the_solid_metal_eV": {"r²SCAN+rVV10": 3.15}, "deepest_minimum_over_an_adatom_on_the_perfect_sheet_eV": {"r²SCAN+rVV10": -1.22, "HSE06+rVV10": -1.31, "rev-vdW-DF2": -1.21, "RPBE": -1.33}, "top_over_an_adatom_on_the_perfect_sheet_eV": {"r²SCAN+rVV10": 2.73, "HSE06+rVV10": 2.73, "rev-vdW-DF2": 2.58, "RPBE": 2.53}}, "agreement": {"barrier_from_above": "The 4 functionals span 0.24 eV (6% of r²SCAN+rVV10's value), and agree on the sign.", "binding_energy": "The 4 functionals span 0.48 eV (20% of r²SCAN+rVV10's value), and agree on the sign.", "top_over_the_free_atom": "The 4 functionals span 0.32 eV (21% of r²SCAN+rVV10's value), and agree on the sign."}, "rates": {"about": "log₁₀ of the passages a second of an atom at the upper landing, by Arrhenius's law with an assumed, and not calculated, attempt frequency of 10¹³ per second. It leaves out getting away on the far side, and the atom's leaving by easier ways.", "at_100_C": {"r²SCAN+rVV10": -40.3, "HSE06+rVV10": -41.6, "rev-vdW-DF2": -38.3, "RPBE": -39.1, "spread_in_decades": 3.2}, "at_400_C": {"r²SCAN+rVV10": -16.6, "HSE06+rVV10": -17.2, "rev-vdW-DF2": -15.5, "RPBE": -15.9, "spread_in_decades": 1.8}}, "landing_from_above": {"height_A": 2.35, "nearest_neighbours_A": {"Se": [2.84], "W": [2.91, 3.0, 3.01]}, "guest_hirshfeld_moment_muB": 0.02, "guest_bader_charge_e": 0.91, "largest_move_of_a_sheet_atom_A": 0.1, "cell_moment_muB": {"r²SCAN+rVV10": 1.0, "HSE06+rVV10": 1.0, "rev-vdW-DF2": 1.0, "RPBE": 1.0}, "highest_filled_and_lowest_empty_level_from_the_upper_vacuum_eV": {"r²SCAN+rVV10": [-4.54, -3.99], "HSE06+rVV10": [-4.79, -3.85]}}, "landing_from_below": {"height_A": -3.18, "nearest_neighbours_A": {"Se": [2.47, 2.47, 2.48]}, "guest_hirshfeld_moment_muB": 0.0, "guest_bader_charge_e": 0.9, "largest_move_of_a_sheet_atom_A": 0.09, "cell_moment_muB": {"r²SCAN+rVV10": 1.0, "HSE06+rVV10": 1.0, "rev-vdW-DF2": 1.0, "RPBE": 1.0}, "highest_filled_and_lowest_empty_level_from_the_upper_vacuum_eV": {"r²SCAN+rVV10": [-4.69, -4.26], "HSE06+rVV10": [-4.92, -4.13]}}, "top_of_the_path": {"height_A": -0.68, "nearest_neighbours_A": {"Se": [2.18, 2.29], "W": [2.39, 2.51, 2.83, 3.03]}, "guest_hirshfeld_moment_muB": 0.03, "guest_bader_charge_e": 0.81, "sheet_bonds_opened": ["Se–W from 2.49 to 4.29 Å"], "largest_move_of_a_sheet_atom_A": 1.22, "cell_moment_muB": {"r²SCAN+rVV10": 1.0, "HSE06+rVV10": 1.0, "rev-vdW-DF2": 1.0, "RPBE": 1.0}, "highest_filled_and_lowest_empty_level_from_the_upper_vacuum_eV": {"r²SCAN+rVV10": [-5.21, -4.77], "HSE06+rVV10": [-5.43, -4.64]}, "energy_of_bending_the_sheet_alone_eV": 3.75}, "path": {"about": "From above to below, in r²SCAN+rVV10, without the finer mesh. Energies count from the landing from above, and the images' include the smearing's entropy.", "steps": [{"minimum_eV": 0.0, "height_A": 2.35, "nearest_neighbours_A": {"Se": [2.84], "W": [2.91, 3.0, 3.01]}}, {"hop": "climbed", "top_eV": 3.92, "images_height_A": [2.35, 1.68, 0.96, 0.17, -0.68, -1.44, -2.3, -2.82, -3.2], "images_eV": [0.0, 0.79, 3.07, 3.57, 3.92, 3.55, 2.89, 1.52, 0.42], "images_cell_moment_muB": [1.0, 1.0, 1.0, 1.0, 1.0, 1.0, 1.0, 1.0, 1.0]}, {"minimum_eV": 0.42, "height_A": -3.2, "nearest_neighbours_A": {"Se": [2.47, 2.47, 2.47]}}, {"hop": "not climbed, as it looked far lower than the highest"}, {"minimum_eV": 0.52, "height_A": -3.28, "nearest_neighbours_A": {"Se": [2.5, 2.52, 2.53]}}, {"hop": "not climbed, as it looked far lower than the highest"}, {"minimum_eV": 0.37, "height_A": -3.18, "nearest_neighbours_A": {"Se": [2.47, 2.47, 2.48]}}], "crosses_this_far_from_the_axis_A": 1.6, "higher_paths_tops_eV": [4.12]}, "structures": {"about": "Cartesian positions in Å, from r²SCAN+rVV10, of the guest and of 24 of the sheet's atoms about its way.", "cell": [[14.846, 8.572, 0.0], [-14.846, 8.572, 0.0], [0.0, 0.0, 17.0]], "empty": ["W 4.09 -3.31 -0.03", "W 2.30 -0.55 -0.15", "Se 3.95 -1.41 1.60", "Se 4.11 -1.41 -1.70", "Se -3.97 1.44 1.63", "Se -4.11 1.45 -1.69", "W -0.72 -0.41 -0.25", "Se 0.80 -1.45 -1.93", "W -2.35 2.32 -0.11", "Se -0.86 1.42 -1.93", "W 0.68 2.27 -0.15", "Se 2.18 1.26 1.59", "Se 2.45 1.41 -1.73", "Se 0.75 4.13 1.60", "Se 0.83 4.26 -1.70", "W -2.40 -3.26 -0.02", "Se -0.74 -4.16 1.63", "Se -0.80 -4.28 -1.69", "W 0.84 -3.19 -0.11", "Se 2.41 -4.18 1.62", "Se 2.46 -4.30 -1.70", "W -4.03 -0.44 -0.02", "Se -2.20 -1.27 1.57", "Se -2.45 -1.41 -1.76"], "landing_from_above": ["Li 0.58 -1.54 2.16", "W 4.10 -3.33 -0.03", "W 2.28 -0.55 -0.11", "Se 3.94 -1.43 1.62", "Se 4.10 -1.41 -1.68", "Se -3.96 1.45 1.61", "Se -4.12 1.45 -1.70", "W -0.71 -0.32 -0.27", "Se 0.79 -1.47 -1.90", "W -2.35 2.34 -0.14", "Se -0.87 1.47 -1.98", "W 0.65 2.30 -0.15", "Se 2.14 1.28 1.60", "Se 2.44 1.41 -1.71", "Se 0.74 4.15 1.60", "Se 0.84 4.28 -1.71", "W -2.40 -3.26 -0.02", "Se -0.73 -4.17 1.62", "Se -0.83 -4.30 -1.70", "W 0.88 -3.28 -0.15", "Se 2.44 -4.22 1.63", "Se 2.50 -4.33 -1.73", "W -4.02 -0.44 -0.02", "Se -2.18 -1.24 1.58", "Se -2.44 -1.41 -1.75"], "landing_from_below": ["Li 2.55 -0.44 -3.30", "W 4.10 -3.35 -0.05", "W 2.28 -0.60 -0.17", "Se 3.94 -1.43 1.58", "Se 4.15 -1.44 -1.70", "Se -3.96 1.46 1.62", "Se -4.13 1.45 -1.69", "W -0.65 -0.36 -0.27", "Se 0.76 -1.51 -1.96", "W -2.36 2.37 -0.13", "Se -0.89 1.45 -1.96", "W 0.60 2.32 -0.15", "Se 2.12 1.23 1.55", "Se 2.43 1.45 -1.71", "Se 0.73 4.14 1.61", "Se 0.82 4.29 -1.71", "W -2.38 -3.27 -0.02", "Se -0.71 -4.16 1.61", "Se -0.82 -4.32 -1.70", "W 0.88 -3.26 -0.15", "Se 2.43 -4.20 1.61", "Se 2.48 -4.35 -1.73", "W -4.03 -0.43 -0.02", "Se -2.15 -1.24 1.54", "Se -2.44 -1.40 -1.74"], "top_of_the_path": ["Li -0.25 -1.36 -0.77", "W 4.19 -3.40 -0.11", "W 2.46 -0.73 -0.29", "Se 4.00 -1.50 1.55", "Se 4.29 -1.47 -1.78", "Se -4.05 1.50 1.68", "Se -4.24 1.44 -1.71", "W -1.26 0.49 0.36", "Se 1.27 -1.76 -2.28", "W -2.57 2.52 -0.17", "Se -0.97 1.52 -1.88", "W 0.67 2.28 -0.16", "Se 2.18 1.10 1.50", "Se 2.42 1.34 -1.76", "Se 0.73 4.11 1.59", "Se 0.81 4.29 -1.72", "W -2.44 -3.29 0.04", "Se -0.60 -4.11 1.53", "Se -0.81 -4.27 -1.71", "W 1.11 -3.41 -0.29", "Se 2.53 -4.25 1.58", "Se 2.66 -4.51 -1.84", "W -4.17 -0.41 0.08", "Se -2.37 -1.31 1.76", "Se -2.42 -1.27 -1.48"]}, "run_times": ["relaxation with r²SCAN+rVV10 in our DFT code (3 atoms): 8 s on 8 vCPUs (AMD EPYC).", "starting structures, relaxed by the learned potential PET-MAD-S 1.6 (79 atoms): 58 s on 4 vCPUs (AMD EPYC).", "r²SCAN+rVV10 relaxations in our DFT code, with searches for lower electronic states, 29 runs (79 to 80 atoms): 139 to 612 s each on 16 vCPUs (AMD EPYC).", "a search for resting places and paths, by the learned potential PET-MAD-S 1.6 (80 atoms): 658 s on 8 vCPUs (Intel Xeon).", "r²SCAN+rVV10 climbing elastic band in our DFT code, with a search for lower electronic states at its top, 4 runs (80 atoms): 1,228 to 2,698 s each on 16 vCPUs (AMD EPYC).", "single points in our DFT code, with searches for lower electronic states, by r²SCAN+rVV10, rev-vdW-DF2, RPBE, 5 runs (1 to 80 atoms): 48 to 884 s each on 16 vCPUs (AMD EPYC).", "HSE06+rVV10 single point in our DFT code, started from r²SCAN+rVV10's, with searches for lower electronic states, 5 runs (1 to 80 atoms): 12 to 45 s each on one H200.", "single points in our DFT code, with searches for lower electronic states, by r²SCAN+rVV10 (79 atoms): 366 s on 16 vCPUs (AMD EPYC).", "r²SCAN+rVV10 relaxation of the solid metal in our DFT code (1 atoms): 15 s on 8 vCPUs (AMD EPYC)."]}